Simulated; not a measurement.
{"formula": "Pr3Os", "space_group": "Pnma", "property": "Bader charges", "method": {"name": "r²SCAN, with Bader's analysis of the density", "program": "our DFT code", "known_error": "In our tests on ten compounds of lanthanides with 4f in the core, our DFT code's charge on the lanthanide was 0.03 to 0.08 e higher than VASP's, and no other element's differed by more."}, "notes": ["Sites are numbered by element in the order of the structure's list, and are given only where an element's atoms differ by 0.05 e or more.", "A Bader charge is not an oxidation state: in a salt it's usually smaller, and in an alloy it also counts how the atoms share the space.", "Our own script averages the atoms' charges, and gives any maximum of the density on a bond between two like atoms of a non-metal or metalloid to those atoms.", "Electrons between the atoms, as in an electride, count as an atom's unless the density has a maximum there.", "The values leave out spin–orbit coupling.", "The remaining notes are on the crystal's structure and ground state.", "Pr is calculated as trivalent, with its 4f electrons held in the core, so their moment and levels are left out. Its PAW file is pslibrary's, regenerated with an added f projector that was set by agreement with VASP.", "The ground state's values with spin–orbit coupling are our DFT code's without it, plus the changes that VASP finds in r²SCAN, since our DFT code can't add it with our PAW files that hold 4f electrons in the core."], "values": {"mean_charges_e": {"Pr": 0.8, "Os": -2.41}, "charges_of_unlike_sites_e": {"Pr1": 0.76, "Pr2": 0.83}, "mean_basin_volumes_Å3": {"Pr": 28.7, "Os": 35.8}}, "structure": {"cell": {"a": 7.507, "b": 9.763, "c": 6.646}, "sites": [["Pr", "4c", 0.0482, 0.25, 0.1411], ["Pr", "8d", 0.1726, 0.0678, 0.6736], ["Os", "4c", 0.3891, 0.25, 0.9541]], "relaxed_in": "r²SCAN", "starting_structure": "a calculated one from the Materials Project"}, "ground_state": {"method": "r²SCAN", "program": "our DFT code", "energy_above_hull_meV_per_atom": 6, "magnetic_order_without_4f_moments": "none"}, "run_times": {"this_property": ["Our DFT code, r²SCAN single point with Bader charges (16 atoms, 200 k-points): 29 s on 16 vCPUs (AMD EPYC)."]}}